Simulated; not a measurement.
{"property": "how strain changes a hop's barrier", "host": "bcc Ta", "formula": "Ta", "defect": "Mn on a site of Ta paired with a vacancy of Ta", "symbol": "Mn_Ta–v_Ta", "method": "Plane-wave PAW DFT, in a supercell of 128 sites with 4×4×4 k-points, Methfessel–Paxton smearing of 0.2 eV and the defect's own symmetry, at 0 K and without vibrations, dispersion or spin–orbit coupling. The starts are the lowest form and the highest saddle of the lowest path for long-range travel that a search with elastic bands had found in r²SCAN, without strain and with an older build. That path keeps the vacancy within 4.7 Å of the guest. PBEsol relaxed the atoms to 0.005 eV/Å without strain, and to 0.01 at each strain of the series. The saddle, to twice those forces, came from a minimum-mode search on 2×2×2 k-points that tested its curvature and order once but not its ends, and was mostly followed by relaxations across that mode and our own Newton steps along it. r²SCAN and RPBE each moved the atoms again, without strain. Each method has its own lattice and elastic constants, and its cutoff's middle is 390 eV in PBEsol, 570 eV in r²SCAN and 390 eV in RPBE. Each relaxed cell was searched for lower electronic states of that symmetry. A strained one starts from the unstrained structure and magnetic order, so another form may come lower under strain. Dipoles come from the stress less the perfect supercell's, averaged over the defect's own symmetry.", "known_error": "This kind missed its check against measurements. The main methods missed five measured migration volumes, all small and four of them in metals, by 93% of their mean size on average, and one in its sign. PBEsol came within 15% on average of ten activation volumes of diffusion in Cu, Ag, Au and Al, but those are mostly the vacancy's formation. Five interstitials' anisotropies at rest in bcc metals came within 4% on average, though four were measured only as one range. No compound or saddle's anisotropy was checked. The k-mesh suits the barrier and the migration volume, in which its error mostly cancels, but is coarse for each state's own relaxation volume and dipole. ", "definitions": "Strain and stress are positive in tension. The conventional cell's a lies along x and its b in the plane of x and y, and tensors are listed as xx, yy, zz, yz, xz and xy. The elastic dipole is minus the formation energy's slope in the strain, with the atoms' chemical potentials fixed. The relaxation volume is that energy's slope in the pressure, where 1 Å³ is 6.24 meV/GPa. It's the crystal's change of volume at a fixed number of sites. An atom's listed neighbours are only its nearest, and may leave out bonds that are over about a tenth longer. So these volumes and the series leave out the new site that a vacancy's atom may take elsewhere, which its formation volume and enthalpy would include. The barrier is the saddle's energy over the lowest form's, which needn't lie beside it, and leaves out the defect's formation. The migration dipole is the saddle's less the mean over the lowest form's orientations, and a positive migration volume means that pressure raises the barrier. Under biaxial strain the crystal is a film on the named plane with a free face, and under uniaxial stress a bar along the named direction with free sides, both by linear elasticity. Slopes are for the printed orientation under each equivalent plane or direction. The series takes at each sign the one that lowers the energy most, as if the defect could turn, and does so for the form and the saddle separately, so it gives the easiest copy of this hop, which needn't be enough for long-range travel. The barrier's slopes hold only while a strain splits the lowest form's orientations by less than kT.", "notes": ["At a biaxial strain of -2% in PBEsol, the saddle may have changed its form, as its spin moved.", "At a biaxial strain of -1% in PBEsol, the saddle may have changed its form, as its spin moved."], "host_crystal": {"space_group": "Im-3m", "a_b_c_Å": {"PBEsol": [3.281, 3.281, 3.281], "r²SCAN": [3.304, 3.304, 3.304], "RPBE": [3.339, 3.339, 3.339]}, "volume_per_atom_Å3": {"PBEsol": 17.65, "r²SCAN": 18.04, "RPBE": 18.61}, "bulk_modulus_GPa": {"PBEsol": 206, "r²SCAN": 201, "RPBE": 186}, "elastic_constants_in_PBEsol_GPa": {"C11": 286, "C12": 166, "C44": 77}}, "lowest_form": {"structure_in_PBEsol": {"point_group_within_0.04_Å": "4mm", "in_words": "One Mn has 8 Ta at 2.70 to 2.73 Å, and lies on a site of Ta, which in the perfect crystal has 8 neighbours at a mean 2.84 Å. A site of Ta, which in the perfect crystal has 8 neighbours at a mean 2.84 Å, is empty, with 8 Ta at 2.67 to 2.68 Å from its middle.", "nearest_atoms_Å": ["Mn -1.67 0.00 0.00", "Ta 3.20 1.55 -1.55", "Ta 3.20 1.55 1.55", "Ta 3.20 -1.55 -1.55", "Ta 3.20 -1.55 1.55", "Ta 0.04 1.50 -1.50", "Ta 0.04 1.50 1.50", "Ta 0.04 -1.50 -1.50", "Ta 0.04 -1.50 1.50", "Ta -3.17 -1.58 -1.58", "Ta -3.17 -1.58 1.58", "Ta -3.17 1.58 -1.58", "Ta -3.17 1.58 1.58"]}, "Bader_charges_and_volumes_in_PBEsol": "Mn -0.67 e and 15.0 Å³", "elastic_dipole_eV": {"PBEsol": [-20.0, -20.0, -20.0, 0.0, 0.0, 0.0], "r²SCAN": [-20.5, -19.9, -19.9, 0.0, 0.0, 0.0], "RPBE": [-19.1, -18.6, -18.6, 0.0, 0.0, 0.0]}, "relaxation_volume_Å3": {"PBEsol": -15.5, "r²SCAN": -16.0, "RPBE": -16.2}}, "saddle": {"structure_in_PBEsol": {"point_group_within_0.04_Å": "-3m", "in_words": "One Mn lies between the sites, with 6 Ta at 2.69 Å. A site of Ta, which in the perfect crystal has 8 neighbours at a mean 2.84 Å, is empty, with 7 Ta at 2.65 to 2.78 Å from its middle. A second has the same distances. The largest moments, in μB, are 1.91 on Mn.", "nearest_atoms_Å": ["Mn 0.00 0.00 0.00", "Ta -2.35 -2.35 -0.71", "Ta 2.35 -0.71 -2.35", "Ta 2.35 2.35 0.71", "Ta 0.71 -2.35 2.35", "Ta -0.71 2.35 -2.35", "Ta -2.35 0.71 2.35", "Ta 2.47 -0.76 0.76", "Ta -2.47 0.76 -0.76", "Ta -0.76 2.47 0.76", "Ta 0.76 0.76 2.47", "Ta 0.76 -2.47 -0.76", "Ta -0.76 -0.76 -2.47", "Ta -2.40 -2.40 2.40", "Ta 2.40 2.40 -2.40"]}, "change_in_the_cell's_moment_μB": {"PBEsol": 1.3, "r²SCAN": 2.4, "RPBE": 1.8}, "guest's_moment_μB": {"PBEsol": 1.9, "r²SCAN": 3.5, "RPBE": 2.7}, "Bader_charges_and_volumes_in_PBEsol": "Mn -0.28 e and 16.4 Å³", "elastic_dipole_eV": {"PBEsol": [-15.7, -15.7, -15.7, -0.6, -0.6, 0.6], "r²SCAN": [-12.4, -12.4, -12.4, 1.0, 1.0, -1.0], "RPBE": [-13.3, -13.3, -13.3, -0.1, -0.1, 0.1]}, "relaxation_volume_Å3": {"PBEsol": -12.2, "r²SCAN": -9.9, "RPBE": -11.5}}, "hop": {"largest_moves_between_its_ends": "Mn by (1.6, 1.6, -1.6) Å", "barrier_eV": {"PBEsol": 1.62, "r²SCAN": 1.09, "RPBE": 1.35}, "migration_dipole_eV": {"PBEsol": [4.3, 4.3, 4.3, -0.6, -0.6, 0.6], "r²SCAN": [7.6, 7.6, 7.6, 1.0, 1.0, -1.0], "RPBE": [5.5, 5.5, 5.5, -0.1, -0.1, 0.1]}, "migration_volume_Å3": {"PBEsol": 3.4, "r²SCAN": 6.1, "RPBE": 4.7}, "slopes_of_the_barrier": {"meV_per_%_of_biaxial_strain": {"(1 1 0), (1 0 -1), (0 1 -1)": {"PBEsol": -29, "r²SCAN": -94, "RPBE": -52}, "(1 -1 0), (1 0 1), (0 1 1)": {"PBEsol": -54, "r²SCAN": -53, "RPBE": -56}}, "meV_per_%_of_strain_under_uniaxial_stress": {"[1 0 0], [0 1 0], [0 0 1]": {"PBEsol": -11, "r²SCAN": -19, "RPBE": -13}}}, "classical_rates_with_an_assumed_prefactor_of_1e13_per_s": {"at_400_°C": {"log10_of_hops_per_s": {"PBEsol": 0.9, "r²SCAN": 4.8, "RPBE": 2.9}, "factor_at_1_GPa_of_pressure": {"PBEsol": 0.7, "r²SCAN": 0.52, "RPBE": 0.6}, "range_of_the_methods_in_decades": 3.9}}}, "agreement_of_the_methods": "Each of the defect's volumes and slopes has 3 methods. Of the 6 that aren't close to zero, they agree on every sign, and their range is a median 29% of the largest size.", "series_in_PBEsol": {"hydrostatic_pressure": {"volume_change_%": [-1.5, 0.0, 1.5], "pressure_GPa": [3.18, 0.0, -3.0], "lowest_form": {"mean_distance_from_Mn_to_its_8_nearest_Ta_Å": [2.7, 2.713, 2.725], "mean_distance_from_an_empty_site_of_Ta_to_its_neighbours_Å": [2.656, 2.674, 2.692]}, "saddle": {"mean_distance_from_Mn_to_its_6_nearest_Ta_Å": [2.676, 2.694, 2.713], "mean_distance_from_an_empty_site_of_Ta_to_its_neighbours_less_any_that_has_left_its_site_Å": [2.698, 2.717, 2.737]}, "barrier_eV": [1.679, 1.615, 1.549]}, "biaxial_strain_on_(1 1 0)_unless_another_is_named": {"strain_%": [-2.0, -1.0, 0.0, 1.0, 2.0], "stress_GPa": [-6.45, -3.11, 0.0, 2.81, 5.25], "volume_change_per_unit_strain": 0.96, "lowest_form": {"plane": ["(0 1 -1)", "(0 1 -1)", null, "(1 1 0)", "(1 1 0)"], "mean_distance_from_Mn_to_its_8_nearest_Ta_Å": [2.694, 2.703, 2.713, 2.72, 2.727], "mean_distance_from_an_empty_site_of_Ta_to_its_neighbours_Å": [2.644, 2.659, 2.674, 2.684, 2.692]}, "saddle": {"plane": ["(1 1 0)", "(1 1 0)", null, "(1 -1 0)", "(1 -1 0)"], "mean_distance_from_Mn_to_its_6_nearest_Ta_Å": [2.647, 2.67, 2.694, 2.692, 2.687], "mean_distance_from_an_empty_site_of_Ta_to_its_neighbours_less_any_that_has_left_its_site_Å": [2.67, 2.694, 2.717, 2.718, 2.712]}, "barrier_eV": [1.63, 1.634, 1.615, 1.552, 1.471]}, "uniaxial_stress_along_[1 0 0]_unless_another_is_named": {"strain_%": [-1.0, 0.0, 1.0], "stress_GPa": [-1.66, 0.0, 1.61], "volume_change_per_unit_strain": 0.26, "lowest_form": {"direction": ["[1 0 0]", null, "[0 1 0]"], "mean_distance_from_Mn_to_its_8_nearest_Ta_Å": [2.709, 2.713, 2.714], "mean_distance_from_an_empty_site_of_Ta_to_its_neighbours_Å": [2.668, 2.674, 2.676]}, "saddle": {"mean_distance_from_Mn_to_its_6_nearest_Ta_Å": [2.691, 2.694, 2.697], "mean_distance_from_an_empty_site_of_Ta_to_its_neighbours_less_any_that_has_left_its_site_Å": [2.714, 2.717, 2.72]}, "barrier_eV": [1.624, 1.615, 1.601]}}, "run_times": ["PBEsol relaxation and search for lower states of the perfect supercell, in the DFT code (128 atoms): 106 s on 32 vCPUs (AMD EPYC).", "PBEsol relaxation and search for lower states, in the DFT code (127 atoms): 962 s on 32 vCPUs (Intel Xeon).", "PBEsol relaxations and searches for lower states under strain of the perfect supercell, in the DFT code, 6 runs (128 atoms): 295 to 1,106 s each on 32 vCPUs (AMD EPYC, Intel Xeon).", "PBEsol relaxations and searches for lower states under strain, in the DFT code, 3 runs (127 atoms): 912 to 3,169 s each on 32 vCPUs (AMD EPYC, Intel Xeon).", "PBEsol saddle search, in the DFT code (127 atoms): 2,841 s on 32 vCPUs (Intel Xeon).", "PBEsol saddle search and search for lower states, in the DFT code (127 atoms): 972 s on 32 vCPUs (Intel Xeon).", "PBEsol saddle searches and searches for lower states under strain, in the DFT code, 3 runs (127 atoms): 2,292 to 3,498 s each on 32 vCPUs (AMD EPYC 9755, Intel Xeon).", "r²SCAN relaxation and search for lower states of the perfect supercell, in the DFT code (128 atoms): 339 s on 32 vCPUs (AMD EPYC).", "r²SCAN relaxation and search for lower states, in the DFT code (127 atoms): 1,194 s on 32 vCPUs (AMD EPYC).", "r²SCAN saddle search and search for lower states, in the DFT code (127 atoms): 1,628 s on 32 vCPUs (AMD EPYC).", "RPBE relaxation and search for lower states of the perfect supercell, in the DFT code (128 atoms): 99 s on 32 vCPUs (AMD EPYC).", "RPBE relaxation and search for lower states, in the DFT code (127 atoms): 510 s on 32 vCPUs (AMD EPYC).", "RPBE saddle search and search for lower states, in the DFT code (127 atoms): 668 s on 32 vCPUs (Intel Xeon)."]}